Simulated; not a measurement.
{"formula": "Mn3SnC", "space_group": "Pm-3m", "property": "Raman spectrum", "method": {"name": "harmonic modes at Γ, from force constants by displacements in r²SCAN", "program": "The DFT code, with our own scripts for the modes and their symmetries", "known_error": "In our tests on 8 metals, half of 23 measured Raman lines were met within 2.1%, but three were 13 to 15% off."}, "notes": ["The magnetic order has less symmetry than the atoms, and the modes are averaged over its domains, so any splitting that it causes is left out.", "Scattering by magnons is left out.", "The k-points can move a metal's low modes far: in our tests a denser mesh raised one by half in one metal, and made a large imaginary one real in another.", "The values leave out spin–orbit coupling.", "The remaining notes are on the crystal's structure and ground state.", "r²SCAN can give a metal moments that are too large, or that the real one lacks, and can choose the wrong order.", "r²SCAN's large moments on Mn made several metals' volumes over 5% too large in our tests."], "caution": "The crystal's structure or ground state is in some doubt; see the notes after the results.", "structure": {"cell": {"a": 4.091}, "sites": [["Mn", "3c", 0, 0.5, 0.5], ["Sn", "1a", 0, 0, 0], ["C", "1b", 0.5, 0.5, 0.5]], "relaxed_in": "r²SCAN", "starting_structure": "a calculated one from the Materials Project"}, "values": {"lines_allowed_by_symmetry": 0, "strongest_line_cm-1": null, "strongest_line_percent_of_area": null, "strongest_line_efficiency_1e-9_per_cm_per_sr": 0, "total_efficiency_1e-9_per_cm_per_sr": 0, "lines": [], "optical_modes_by_where_symmetry_allows_them": {"infrared": "3T1u", "neither Raman nor infrared": "T2u"}}, "ground_state": {"method": "r²SCAN", "program": "dft", "energy_above_hull_meV_per_atom": 0, "magnetic_order": "antiferromagnetic"}, "notes_on_the_results": {"notes": ["There is no first-order Raman line. Weaker scattering by pairs of phonons isn't calculated.", "A separate calculation of its harmonic spectrum, by frozen waves, found no imaginary mode at its own wavevectors.", "The remaining notes are on the crystal's structure and ground state.", "In its magnetic order, a distortion strains the crystal by up to 2.9%, which is averaged out in the structure that is given."]}, "run_times": {"this_property": ["r²SCAN finite-difference Γ-point phonons with their ground state (10 atoms, 9×9×9 k-mesh, spin-polarised): 7.7 min on 16 vCPUs (AMD EPYC)."]}}